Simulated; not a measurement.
{"material": "amorphous SiO₂/largely crystalline HfO₂ with an oxide layer of 50% Be and 50% Nb, at 10.9×10¹⁴ cations/cm²", "family": "thinner and thicker dipole layers between amorphous silica and largely crystalline hafnia", "design": {"dopant": "Nb", "codopant": "Be", "share": 50, "cations": 12}, "added_cations_1e14_per_cm2": {"Be": 5.44, "Nb": 5.44}, "method": "Learned potentials made this structure. NEP89 quenched the two films, and PET-MAD relaxed them, and then, with every mass set to 25 u, melted the middle of the stack at 5000 K, held it at 3200 K for 4.5 ps, cooled it to 1400 K in 9 ps and then to 100 K, and relaxed it. r²SCAN at 500 eV (PAW, Γ point, dipole correction) then relaxed it for up to 12 steps, towards 0.12 eV/Å. Atoms tagged 0 stayed where the potentials put them, and those tagged 2 moved as one body. The undoped stacks' and crystalline oxides' values were calculated beforehand in the DFT code, with the same PAW files. A threshold shift is the vacuum step of a blank, which is the same stack with a layer of HfO₂, less this stack's. The blank's layer has as many cations as this one. What HSE06 adds to the blank is taken from a blank with eight. No cell was tested for whether bonds still join the silica to the hafnia.", "check_against_measurements": "At this dose the method failed its check. With La, Al and Y, mean shifts from the blank were 0.37 V off, where predicting no shift gives 0.29, though the three came out in the measured order. From the stack with no layer, which wasn't the check's zero, they were 0.20 V off. The measured values were interpolated or scaled from other doses, and the other elements and quantities are unchecked at this one. No measured shift was compared for Be. No measured shift was compared for Nb.", "limits": "There is no silicon channel, gate metal or fixed charge, and the layer was put at the interface by hand. The potentials have no explicit long-range electrostatics. PET-MAD's energies favour large dipoles more than r²SCAN's do, so it probably exaggerates differences between layers. The slab's free faces can set its gap. The melt's height is fixed by an assumed volume for each oxide, which the added thickness mostly repeats.", "note": "This is one small glass. Its step scatters from glass to glass by 0.6 to 1.2 V, depending on the layer, so only the mean of many is a prediction. A state's shares are as the DFT code divides it among the atoms, and another division would give other shares.", "zero_of_the_shifts": "The blank only adds HfO₂ to HfO₂, which should shift nothing, yet its vacuum step lies 0.41 ± 0.05 V from that of the stack with no layer, for an unknown cause. So the zero of these shifts is unsure by about that much, and those from the blank were mostly more negative than the measured ones. This layer's mean shift is negative from the blank and positive from the stack with no layer, so the calculation doesn't show which way it moves a threshold.", "threshold_shift_of_all_cells_V": {"mean": -0.128, "standard_error": 0.07, "cells": 126, "mean_from_the_stack_with_no_layer": 0.292}, "r2SCAN": {"vacuum_step_hafnia_less_silica_eV": -1.155, "slab_gap_eV": 3.057, "highest_filled_state_shares": {"O": 0.96, "Si": 0.0, "Hf": 0.04, "Nb": 0.0, "Be": 0.0}, "lowest_empty_state_shares": {"O": 0.31, "Si": 0.0, "Hf": 0.05, "Nb": 0.64, "Be": 0.0}, "threshold_shift_V": 0.012, "largest_force_left_eV_per_angstrom": 0.406, "dopants": {"Be": {"effective_coordination_number": 3.31, "oxygen_bond_angstrom": 1.599, "share_of_its_oxygens_on_Si": 0.06, "share_of_its_oxygens_on_Hf": 0.5}, "Nb": {"effective_coordination_number": 4.71, "oxygen_bond_angstrom": 1.927, "share_of_its_oxygens_on_Si": 0.18, "share_of_its_oxygens_on_Hf": 0.57}}, "Si_O_Si_bridges": 45, "oxygens_on_one_Si": 6, "O_O_bonds": 0}, "structure_from_the_learned_potentials": {"cell_angstrom": [10.5, 10.5, 30.0], "elements": "O O O O O O Si O Si Si Si O O O O O Si Si Si O O O O O O Si Si Si O O O Si O O O O Si O O O O Si O O O O Si Si O O Si Si O O Si O O O O O Si Si Si Si O O O Si O O O Si O O Hf O O Hf O Hf O O O Hf O Hf O O O O Hf O Hf Hf Hf Hf O O O O O O Hf O O O Hf O Hf O O O O Hf O O Hf Hf O O O Hf O O Hf O Hf O O O Hf Hf O O O Hf Hf O O O O Hf O O Nb O O O O Nb O Be O O O O O O Be O Be Nb O Be Be O O O Nb Nb O O Be O O O Nb", "tags": "101110011011010001010010011000100001011110010000100011110011111001010101211122122221221112212111211211222111121122221212211221122111221221112221111111111111111111111111111111111", "positions_angstrom": [[7.733, 2.587, 9.973], [5.072, 6.774, 6.591], [5.523, 6.037, 10.048], [9.739, 5.987, 12.547], [0.535, 8.258, 12.157], [7.881, 7.636, 6.254], [1.552, 8.604, 6.597], [5.396, 8.593, 10.722], [4.117, 5.26, 9.884], [4.148, 9.952, 6.429], [8.418, 0.288, 11.609], [2.768, 8.565, 10.77], [2.979, 3.093, 6.499], [4.153, 2.111, 12.663], [3.766, 5.393, 8.321], [9.77, 1.144, 8.686], [4.413, 2.364, 6.73], [4.092, 8.641, 11.695], [8.202, 1.289, 9.09], [4.195, 3.75, 10.494], [1.189, 4.68, 8.08], [5.832, 3.13, 6.422], [1.825, 1.137, 12.043], [2.469, 7.542, 7.461], [9.342, 5.638, 5.533], [1.168, 8.324, 10.634], [3.391, 0.861, 11.961], [9.357, 4.074, 5.98], [6.7, 7.83, 8.446], [0.802, 9.751, 7.46], [0.914, 6.932, 9.839], [0.252, 5.694, 8.941], [4.373, 0.968, 5.882], [9.897, 6.681, 7.941], [2.63, 5.498, 5.998], [7.628, 7.205, 10.892], [3.447, 0.871, 8.883], [7.373, 1.355, 12.26], [0.588, 9.678, 9.939], [6.203, 3.659, 12.044], [4.157, 7.383, 12.723], [7.42, 2.819, 6.702], [1.883, 1.278, 8.7], [3.041, 5.882, 10.933], [0.444, 3.66, 5.892], [4.423, 2.023, 8.318], [1.805, 4.212, 6.624], [0.62, 0.262, 8.7], [8.375, 9.389, 12.358], [3.784, 10.035, 8.022], [9.432, 7.019, 6.401], [6.34, 7.835, 6.868], [3.943, 9.98, 12.622], [9.909, 4.891, 10.059], [6.306, 7.456, 9.982], [1.894, 6.199, 13.338], [8.34, 2.939, 5.294], [7.462, 1.465, 7.635], [4.05, 4.7, 13.061], [3.841, 0.717, 10.422], [4.622, 3.528, 12.057], [9.927, 4.594, 11.662], [3.266, 6.042, 12.537], [3.541, 6.37, 7.046], [8.438, 3.956, 7.378], [7.924, 0.014, 10.054], [2.795, 9.296, 5.724], [7.483, 2.827, 11.574], [5.598, 9.187, 6.304], [9.823, 1.114, 11.583], [0.24, 7.899, 5.857], [0.467, 1.965, 12.402], [7.818, 3.035, 22.688], [0.963, 3.224, 17.146], [10.101, 6.702, 20.128], [10.26, 0.052, 19.099], [7.818, 10.036, 22.689], [3.98, 1.281, 23.185], [2.451, 5.855, 18.072], [1.314, 6.53, 24.28], [7.862, 1.283, 24.645], [10.346, 6.532, 22.886], [10.346, 3.032, 22.888], [5.578, 2.903, 20.721], [2.609, 4.781, 24.656], [1.315, 3.03, 24.281], [5.756, 7.911, 18.057], [9.325, 8.438, 20.966], [2.89, 10.057, 20.042], [7.862, 4.782, 24.643], [6.569, 3.03, 24.275], [6.698, 8.964, 20.473], [9.232, 4.781, 23.173], [0.057, 3.147, 20.717], [2.866, 6.065, 20.462], [4.974, 10.014, 20.622], [0.168, 1.281, 24.701], [9.268, 4.719, 20.881], [4.932, 0.061, 18.614], [5.422, 1.28, 24.706], [1.986, 0.408, 17.724], [2.685, 8.434, 17.721], [1.315, 10.03, 24.281], [0.168, 4.782, 24.702], [2.568, 6.534, 22.699], [8.51, 7.564, 16.677], [5.681, 3.656, 17.362], [6.568, 4.023, 19.42], [3.149, 1.348, 19.159], [10.344, 10.03, 22.89], [0.401, 6.545, 15.893], [10.076, 5.543, 18.112], [5.093, 10.03, 22.893], [6.569, 6.529, 24.274], [2.609, 1.284, 24.658], [5.422, 8.279, 24.706], [1.331, 9.156, 19.083], [9.232, 1.281, 23.173], [7.765, 9.979, 18.342], [2.567, 3.035, 22.698], [7.819, 6.534, 22.688], [6.15, 7.142, 19.928], [4.376, 8.064, 21.014], [2.61, 8.283, 24.655], [3.981, 8.28, 23.184], [7.972, 6.456, 19.486], [8.367, 4.575, 18.677], [5.422, 4.78, 24.706], [7.861, 8.282, 24.643], [4.615, 0.385, 15.972], [8.375, 10.252, 20.348], [2.921, 9.717, 16.076], [0.168, 8.279, 24.703], [5.093, 3.03, 22.893], [4.109, 1.446, 21.047], [6.569, 10.029, 24.275], [9.232, 8.28, 23.173], [1.478, 7.608, 20.382], [6.592, 1.088, 20.602], [9.468, 2.817, 18.889], [5.093, 6.53, 22.892], [3.98, 4.78, 23.185], [2.567, 10.037, 22.699], [4.155, 4.586, 21.136], [8.403, 7.507, 12.608], [6.667, 1.867, 17.048], [9.396, 1.411, 21.119], [4.431, 3.035, 15.78], [7.425, 4.482, 16.999], [1.281, 5.079, 16.865], [0.157, 1.978, 13.944], [9.862, 7.021, 17.185], [10.37, 7.902, 18.431], [4.74, 5.386, 16.511], [9.445, 8.116, 14.332], [1.2, 4.965, 20.476], [0.653, 3.533, 11.895], [7.187, 9.45, 15.971], [8.003, 8.867, 17.244], [4.514, 6.194, 19.221], [3.797, 1.676, 15.441], [6.22, 0.123, 17.131], [4.204, 8.119, 15.815], [8.008, 7.997, 15.244], [0.849, 1.369, 15.088], [1.666, 8.872, 14.768], [2.391, 1.072, 15.195], [4.487, 2.829, 18.862], [0.696, 7.537, 14.009], [0.189, 1.571, 17.905], [7.223, 7.28, 13.931], [2.423, 4.797, 15.483], [3.89, 4.452, 15.503], [10.334, 0.916, 16.274], [1.452, 2.235, 19.597], [8.651, 3.749, 12.136], [4.197, 7.069, 17.34]]}, "structure_after_r2SCAN": {"cell_angstrom": [10.5, 10.5, 30.0], "elements": "O O O O O O Si O Si Si Si O O O O O Si Si Si O O O O O O Si Si Si O O O Si O O O O Si O O O O Si O O O O Si Si O O Si Si O O Si O O O O O Si Si Si Si O O O Si O O O Si O O Hf O O Hf O Hf O O O Hf O Hf O O O O Hf O Hf Hf Hf Hf O O O O O O Hf O O O Hf O Hf O O O O Hf O O Hf Hf O O O Hf O O Hf O Hf O O O Hf Hf O O O Hf Hf O O O O Hf O O Nb O O O O Nb O Be O O O O O O Be O Be Nb O Be Be O O O Nb Nb O O Be O O O Nb", "tags": "101110011011010001010010011000100001011110010000100011110011111001010101211122122221221112212111211211222111121122221212211221122111221221112221111111111111111111111111111111111", "positions_angstrom": [[7.768, 2.588, 9.975], [5.072, 6.774, 6.591], [5.729, 5.874, 9.942], [9.893, 5.853, 12.546], [0.331, 8.128, 12.083], [7.881, 7.636, 6.254], [1.552, 8.604, 6.597], [5.373, 8.4, 10.694], [4.271, 5.192, 9.83], [4.148, 9.952, 6.429], [8.464, 0.258, 11.637], [2.715, 8.516, 10.949], [2.979, 3.093, 6.499], [4.259, 2.029, 12.591], [3.766, 5.393, 8.321], [9.77, 1.144, 8.686], [4.413, 2.364, 6.73], [4.129, 8.532, 11.728], [8.202, 1.289, 9.09], [4.288, 3.683, 10.458], [1.189, 4.68, 8.08], [5.832, 3.13, 6.422], [1.92, 1.007, 11.989], [2.469, 7.542, 7.461], [9.342, 5.638, 5.533], [1.132, 8.282, 10.658], [3.489, 0.762, 11.93], [9.357, 4.074, 5.98], [6.7, 7.83, 8.446], [0.802, 9.751, 7.46], [0.984, 6.895, 9.811], [0.252, 5.694, 8.941], [4.373, 0.968, 5.882], [9.897, 6.681, 7.941], [2.63, 5.498, 5.998], [7.779, 7.213, 10.782], [3.447, 0.871, 8.883], [7.428, 1.342, 12.273], [0.622, 9.651, 9.922], [6.302, 3.652, 12.035], [4.234, 7.306, 12.794], [7.42, 2.819, 6.702], [1.883, 1.278, 8.7], [3.272, 5.88, 10.893], [0.444, 3.66, 5.892], [4.423, 2.023, 8.318], [1.805, 4.212, 6.624], [0.62, 0.262, 8.7], [8.342, 9.377, 12.402], [3.784, 10.035, 8.022], [9.432, 7.019, 6.401], [6.34, 7.835, 6.868], [4.107, 9.913, 12.604], [9.925, 4.864, 10.048], [6.389, 7.358, 9.96], [1.956, 5.982, 13.133], [8.34, 2.939, 5.294], [7.462, 1.465, 7.635], [4.183, 4.597, 13.061], [3.91, 0.634, 10.386], [4.733, 3.445, 12.006], [10.042, 4.498, 11.632], [3.411, 5.948, 12.502], [3.541, 6.37, 7.046], [8.438, 3.956, 7.378], [7.962, 0.019, 10.075], [2.795, 9.296, 5.724], [7.571, 2.802, 11.583], [5.598, 9.187, 6.304], [9.896, 1.032, 11.662], [0.24, 7.899, 5.857], [0.604, 1.888, 12.371], [8.109, 2.495, 22.379], [1.34, 2.706, 16.953], [10.37, 6.164, 19.856], [10.497, -0.494, 18.773], [8.108, 9.496, 22.379], [4.27, 0.741, 22.876], [2.71, 5.343, 17.77], [1.605, 5.99, 23.971], [8.152, 0.743, 24.336], [10.637, 5.992, 22.577], [10.636, 2.492, 22.579], [5.837, 2.366, 20.404], [2.9, 4.241, 24.347], [1.605, 2.49, 23.972], [6.237, 7.276, 17.825], [9.607, 7.905, 20.68], [3.143, 9.521, 19.726], [8.152, 4.243, 24.334], [6.86, 2.49, 23.966], [6.948, 8.367, 20.252], [9.522, 4.241, 22.863], [0.31, 2.603, 20.425], [3.12, 5.55, 20.173], [5.219, 9.458, 20.308], [0.459, 0.741, 24.392], [9.545, 4.182, 20.602], [5.172, -0.507, 18.302], [5.713, 0.74, 24.397], [2.239, -0.12, 17.424], [2.949, 7.918, 17.408], [1.606, 9.49, 23.972], [0.458, 4.242, 24.393], [2.859, 5.994, 22.39], [8.608, 7.009, 16.486], [5.896, 3.221, 17.028], [6.788, 3.6, 19.18], [3.409, 0.818, 18.855], [10.635, 9.49, 22.58], [0.555, 6.131, 15.664], [10.297, 5.003, 17.804], [5.383, 9.491, 22.584], [6.859, 5.99, 23.965], [2.9, 0.744, 24.348], [5.712, 7.74, 24.397], [1.583, 8.604, 18.764], [9.522, 0.741, 22.864], [7.905, 9.413, 18.117], [2.857, 2.495, 22.388], [8.11, 5.994, 22.378], [6.438, 6.528, 19.78], [4.611, 7.531, 20.734], [2.9, 7.743, 24.345], [4.272, 7.74, 22.874], [8.266, 5.931, 19.253], [8.596, 4.056, 18.396], [5.712, 4.24, 24.396], [8.152, 7.742, 24.333], [4.897, 0.051, 15.731], [8.611, 9.696, 20.067], [3.244, 9.322, 15.821], [0.458, 7.739, 24.394], [5.383, 2.49, 22.584], [4.37, 0.905, 20.728], [6.859, 9.489, 23.966], [9.523, 7.74, 22.863], [1.75, 7.083, 20.087], [6.846, 0.544, 20.291], [9.72, 2.303, 18.593], [5.384, 5.99, 22.582], [4.27, 4.24, 22.875], [2.857, 9.497, 22.389], [4.46, 4.083, 20.824], [8.635, 7.49, 12.461], [6.971, 1.476, 16.803], [9.668, 0.858, 20.811], [4.689, 2.674, 15.414], [7.626, 4.064, 16.736], [1.509, 4.559, 16.62], [0.479, 2.014, 13.936], [9.995, 6.532, 16.949], [10.616, 7.355, 18.171], [4.952, 4.997, 16.15], [9.599, 7.984, 14.31], [1.476, 4.428, 20.173], [0.764, 3.418, 11.757], [7.255, 8.906, 15.77], [7.704, 8.015, 17.202], [4.76, 5.757, 18.928], [4.077, 1.292, 15.154], [6.516, -0.282, 16.875], [4.635, 7.789, 15.649], [8.191, 7.663, 15.11], [1.17, 1.124, 14.914], [1.938, 8.467, 14.587], [2.668, 0.685, 14.943], [4.773, 2.281, 18.532], [0.764, 7.195, 14.013], [0.439, 1.042, 17.658], [7.47, 7.037, 13.729], [2.608, 4.398, 15.191], [4.105, 4.089, 15.069], [10.603, 0.54, 15.976], [1.701, 1.654, 19.343], [8.779, 3.657, 12.15], [4.515, 6.615, 17.071]]}, "run_times": ["melt and quench of 2 cells with the learned potential PET-MAD, 64 runs (177 atoms): 2,100 to 5,420 s each on 4 vCPUs (AMD EPYC, Intel Xeon).", "r²SCAN relaxation, 127 runs (177 atoms): 115 to 738 s each on 16 vCPUs (AMD EPYC, Intel Xeon).", "HSE06 single point, 4 runs (177 atoms): 435 to 541 s each on 16 vCPUs (AMD EPYC)."]}